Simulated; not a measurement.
{"formula": "Ba3AgUS6", "space_group": "R-3c", "property": "relaxed structure and formation energy", "method": {"name": "r²SCAN+rVV10", "program": "dft", "known_error": "On compounds of Pa to Cm in our tests, with or without rVV10, it missed over 50 measured formation enthalpies by 0.07 to 0.08 eV per atom and 147 volumes by 2.2% on average."}, "notes": ["A learned potential took the relaxation's first steps, and DFT finished it. No distortion of lower symmetry was looked for, except any that an order of spins or orbitals brings, so the crystal may be unstable against one.", "The values with spin–orbit coupling rest on a further run, with no atom moved and the spins started along c. All the others leave it out. With Pa to Cm we haven't tested the coupling's effect on the formation energy against measurement, and it can differ much between functionals and between programs.", "The hull is built from a list of measured and predicted phases of these elements, in the same method. Most of those were relaxed by a learned potential and then loosely by DFT, which in a few left the potential's cell as it was.", "In our tests the cohesive energies of 22 transition metals missed by 0.4 eV per atom on average, and a compound carries its elements' errors in proportion.", "In our tests the cohesive energies of Th to Cm missed by up to 1 eV per atom.", "Our list of phases has no other structure of this formula, so none was compared.", "A partly filled 5f shell has several states in r²SCAN, and a calculation can end in one that is up to 0.1 eV per atom above the lowest, with another gap and another ranking of the magnetic orders.", "The moments on uranium are the spins alone, without the orbital moment, which opposes the spin and is usually as large or larger. The real moments on uranium, and their order, may be quite different, or they may vanish.", "Uranium has no stable isotope, so this crystal is radioactive.", "Its gap is called direct or indirect in the zone of the magnetic cell, which is twice as large as the crystal's primitive cell and folds its bands. r²SCAN puts the filled 5f levels of uranium too high and the empty ones too low, so the real gap may be much wider than r²SCAN's.", "With spin–orbit coupling a gap in r²SCAN+rVV10 is usually too narrow, so it needn't be nearer the real one than the gap without.", "r²SCAN+rVV10 can choose the wrong magnetic order, or give one to a crystal that really has none."], "caution": "Some of these results are doubtful; see the notes after them.", "structure": {"cell": {"a": 12.209, "c": 13.889}, "sites": [["Ag", "6a", 0, 0, 0.25], ["Ba", "18e", 0.374, 0, 0.25], ["U", "6b", 0, 0, 0], ["S", "36f", 0.0263, 0.1848, 0.3895]], "relaxed_in": "r²SCAN+rVV10", "before_relaxation": {"source": "a calculated one from the Materials Project", "space_group": "R-3c", "cell": {"a": 12.327, "c": 14.043}, "sites": [["Ag", "6a", 0, 0, 0.25], ["Ba", "18e", 0.3745, 0, 0.25], ["U", "6b", 0, 0, 0], ["S", "36f", 0.026, 0.1837, 0.3906]]}}, "values": {"formation_energy_eV_per_atom": -1.947, "energy_above_hull_meV_per_atom": 0, "cohesive_energy_eV_per_atom": 5.07, "band_gap_eV": 1.42, "gap_is_direct": true, "least_direct_gap_eV": 1.42, "density_g_per_cm3": 5.28, "volume_Å3_per_atom": 27.17, "magnetic_order": "antiferromagnetic", "kind_of_order_is_decided_in_this_method": true, "net_moment_μB_per_formula_unit": 0.0, "formation_energy_with_spin_orbit_eV_per_atom": -1.956, "band_gap_with_spin_orbit_eV": 1.23, "dimensions_of_bonding": 3, "is_polar": false, "nearest_neighbours_Å": {"U–S": 2.61, "Ag–S": 2.87, "Ba–S": 3.15}, "neighbours": {"Ag": "6 S at 2.87 Å and 2 U at 3.47 Å [distorted AgS₆ trigonal prism]", "Ba": "8 S at 3.15 to 3.40 Å", "U": "6 S at 2.61 Å and 2 Ag at 3.47 Å [US₆ octahedron]", "S": "1 U at 2.61 Å, 1 Ag at 2.87 Å and 4 Ba at 3.15 to 3.40 Å"}, "lowest_mixture_of_other_formulas": [{"formula": "Ba2US4", "space_group": "Pbam", "share_of_atoms": 0.318, "formation_energy_eV_per_atom": -2.22, "structure_is_from": "Alexandria"}, {"formula": "Ba4US6", "space_group": "R-3c", "share_of_atoms": 0.25, "formation_energy_eV_per_atom": -2.307, "structure_is_by_analogy": true}, {"formula": "BaAg2S2", "space_group": "R-3", "share_of_atoms": 0.227, "formation_energy_eV_per_atom": -1.068, "structure_is_from": "our own calculations"}, {"formula": "Ba2US6", "space_group": "P4_2/nmc", "share_of_atoms": 0.204, "formation_energy_eV_per_atom": -1.781, "structure_is_from": "the Materials Project"}], "energy_above_that_mixture_meV_per_atom": -57}, "notes_on_the_results": {"notes": ["Through its 6 S, Ag shares faces with 2 U, edges with 9 Ba, and corners with 6 Ba. Through its 8 S, Ba shares faces with 4 Ba and 2 U, edges with 3 Ag and 4 Ba, and corners with 2 Ag, 4 Ba and 2 U. Through its 6 S, U shares faces with 2 Ag and 6 Ba, and corners with 6 Ba.", "The formation energy is relative to fcc Ag, bcc Ba, α-U and orthorhombic S₈.", "The BaAg₂S₂ in the mixture lies 15 meV per atom below a measured form, which is in space group P-3m1 (COD 1509711).", "The relaxed crystal is itself among the listed phases, one from the Materials Project, and the Materials Project or the COD lists a sample in its space group.", "Its band edges weren't searched for again with spin–orbit coupling, so its gap with that may be too wide."]}, "run_times": {"relaxation_and_ground_state": ["The learned potential PET-OMat, first guess at the structure, which DFT may not use (22 atoms): 11 s on 4 vCPUs (AMD EPYC).", "r²SCAN+rVV10 single point, 8 runs (spin-polarised): from 19 s (22 atoms, 3×3×3 k-mesh, light settings) to 2.4 min (44 atoms, 40 k-points) on 16 vCPUs (AMD EPYC), summing to 6.5 min.", "r²SCAN+rVV10 single point, 2 runs (22 atoms, light settings): 27 s (3×3×3 k-mesh) and 58 s (16 k-points, spin-polarised) on 4 vCPUs (AMD EPYC).", "r²SCAN+rVV10 relaxation (22 atoms, 3×3×3 k-mesh, spin-polarised, 5 steps): 75 s on 16 vCPUs (AMD EPYC).", "r²SCAN+rVV10 single point with band energies, 3 runs (44 atoms, spin-polarised): from 94 s (6 k-points, bands at 12 k-points) to 8.3 min (40 k-points, bands at 62 k-points) on 16 vCPUs (AMD EPYC), summing to 14 min.", "r²SCAN+rVV10+SOC single point with band energies (44 atoms, 6 k-points, bands at 12 k-points): 22 min on 16 vCPUs (AMD EPYC).", "Together these used 12 vCPU-hours."]}}